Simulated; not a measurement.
{"formula": "Ag2In2GeS6", "space_group": "Cc", "property": "surface energy and band edges", "of": {"face": "(2 0 -1)", "terminations": ["Ag, with S at 0.22 Å, S at 0.58 Å, half a plane of S at 0.75 Å and InS at 1.07 Å beneath it as cut", "half a plane of S, with S at 1.69 Å beneath it as cut"]}, "method": {"name": "r²SCAN on a slab", "program": "dft"}, "notes": ["The cut isn't flat, but goes round some atoms.", "The cut breaks 4.7 In–S (2.48 to 2.52 Å) and 3.5 Ag–S (2.61 to 2.69 Å) bonds per nm², for the two new faces together.", "The slab's two sides differ, so its energy and stress are their means, and any pair of numbers is in the order of the terminations.", "The slab is bare and stoichiometric. A learned potential (PET-OMat) chose its cut and starting positions, from which r²SCAN relaxed it, with its middle held.", "The remaining notes are on the crystal's structure and ground state.", "r²SCAN puts Cu's and Ag's filled d levels too high, so such a compound's gap is typically 0.6 to 1.1 eV too narrow, and can close."], "caution": "Some of these results are doubtful; see the notes after them.", "values": {"mean_surface_energy_J_per_m2": null, "ionisation_energy_eV": null, "electron_affinity_eV": null}, "structure": {"cell": {"a": 12.338, "b": 7.255, "c": 12.313, "beta": 109.51}, "sites": [["Ag", "4a", 0, 0.0888, 0], ["Ag", "4a", 0.1991, 0.2845, 0.6499], ["In", "4a", 0.0192, 0.4062, 0.3017], ["In", "4a", 0.3398, 0.0652, 0.9984], ["Ge", "4a", 0.2724, 0.235, 0.2431], ["S", "4a", 0.0085, 0.2613, 0.4812], ["S", "4a", 0.1985, 0.0065, 0.8007], ["S", "4a", 0.2005, 0.2579, 0.0542], ["S", "4a", 0.2207, 0.4841, 0.3175], ["S", "4a", 0.3929, 0.2243, 0.6142], ["S", "4a", 0.4608, 0.2405, 0.2961]], "relaxed_in": "r²SCAN", "starting_structure": "a calculated one from the Materials Project", "slab": {"atoms": 44, "thickness_A": 12.1, "surface_cell": {"a": 7.25, "b": 12.33, "gamma": 72.9}}}, "ground_state": {"method": "r²SCAN", "program": "dft", "energy_above_hull_meV_per_atom": 0, "magnetic_order": "none"}, "notes_on_the_results": {"notes": ["More than 3.5 Å below the face, neighbouring atoms move 0.5 Å against each other as the slab relaxes, so it may no longer be a piece of this crystal. So its figures are unreliable, and none is given as a value.", "The remaining notes are on the crystal's structure and ground state.", "Learned potentials relaxed some other structures of this formula and put them higher, and DFT didn't calculate them, so one may still be lower."], "on_the_method": {"known_error": "None applies, since it gives no value."}}, "run_times": {"this_property": ["The learned potential PET-OMat, first guess at the structure, which DFT may not use (22 atoms): 11 s on 4 vCPUs (AMD EPYC).", "The learned potential PET-OMat, screening and relaxations of candidate slabs, 6 runs (at most 128 atoms): from 59 s (1 face) to 8.8 min (14 faces) on 16 vCPUs, summing to 19 min.", "r²SCAN single point, 33 runs: from 11 s (22 atoms, 56 k-points) to 8.4 min (110 atoms, 32 k-points, cell with vacuum) on 16 vCPUs (AMD EPYC), summing to 83 min.", "r²SCAN single point, 6 runs (22 atoms): from 25 s (3×3×3 k-mesh) to 43 s (30 k-points) on 4 vCPUs (AMD EPYC), summing to 3.5 min.", "r²SCAN relaxation in a fixed cell, 5 runs (cell with vacuum): from 49 s (44 atoms, 6 k-points, 8 steps) to 2.9 min (66 atoms, 15 k-points, 6 steps) on 16 vCPUs (AMD EPYC), summing to 11 min.", "r²SCAN single point with band energies (88 atoms, 8 k-points, bands at 17 k-points, cell with vacuum): 3.1 min on 16 vCPUs (AMD EPYC).", "r²SCAN single point with band energies, 2 runs (22 atoms, bands at 1 k-point): 24 s (15 k-points) and 29 s (36 k-points) on 4 vCPUs (AMD EPYC).", "HSE06 single point (22 atoms, 36 k-points): 38 s on 32 vCPUs (AMD EPYC).", "Together these used 31 vCPU-hours.", "These runs were for 10 cuts of its faces together."]}}